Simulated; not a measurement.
{"material": "amorphous SiO₂/largely crystalline HfO₂ with an oxide layer of 75% Sn and 25% Nd", "family": "dipole layers between amorphous silica and largely crystalline hafnia", "design": {"dopant": "Sn", "codopant": "Nd", "share": 25}, "added_cations_1e14_per_cm2": {"Nd": 1.81, "Sn": 5.44}, "method": "Learned potentials made this structure. NEP89 quenched the two films, and PET-MAD relaxed them, and then, with every mass set to 25 u, melted the middle of the stack at 5000 K, held it at 3200 K for 4.5 ps, cooled it to 1400 K in 9 ps and then to 100 K, and relaxed it. r²SCAN in our DFT code at 500 eV (PAW, Γ point, dipole correction) then relaxed it for up to 12 steps, towards 0.12 eV/Å. Atoms tagged 0 stayed where the potentials put them, and those tagged 2 moved as one body. The undoped stacks' and crystalline oxides' values were calculated beforehand in our DFT code, with the same PAW files. A threshold shift is the vacuum step of a blank, which is the same stack with a layer of HfO₂, less this stack's. The learned potential is poor for open 4f shells, so it melted La in place of Nd, and only the DFT relaxation tells the two apart. There Nd is trivalent, with its 4f electrons held in the core, so their levels are left out of the gap.", "check_against_measurements": "This method missed its check: for six elements, differences between mean shifts were 0.32 V off, where 0.25 was allowed and predicting no change gives 0.44. That supports a large change's direction, and not its size. The other quantities are unchecked. No measured shift was compared for Nd. No measured shift was compared for Sn.", "limits": "There is no silicon channel, gate metal or fixed charge, and the layer was put at the interface by hand. The potentials have no explicit long-range electrostatics. PET-MAD's energies favour large dipoles more than r²SCAN's do, so it probably exaggerates differences between layers. The slab's free faces can set its gap. The melt's height is fixed by an assumed volume for each oxide, which the added thickness mostly repeats.", "note": "This is one small glass. Its step scatters from glass to glass by 0.6 to 1.2 V, depending on the layer, so only the mean of many is a prediction. A state's shares are as our DFT code divides it among the atoms, and another division would give other shares.", "caution": "Some of these results are doubtful; see the notes after them.", "zero_of_the_shifts": "The blank only adds HfO₂ to HfO₂, which should shift nothing, yet its vacuum step lies 0.26 ± 0.05 V from that of the stack with no layer, for an unknown cause. So the zero of these shifts is unsure by about that much, and those from the blank were mostly more negative than the measured ones. This layer's mean shift is negative from the blank and positive from the stack with no layer, so the calculation doesn't show which way it moves a threshold.", "threshold_shift_of_all_cells_V": {"mean": -0.174, "standard_error": 0.07, "cells": 122, "mean_from_the_stack_with_no_layer": 0.072}, "r2SCAN": {"vacuum_step_hafnia_less_silica_eV": -1.405, "slab_gap_eV": 3.366, "highest_filled_state_shares": {"O": 0.96, "Si": 0.0, "Hf": 0.03, "Nd": 0.0, "Sn": 0.01}, "lowest_empty_state_shares": {"O": 0.61, "Si": 0.02, "Hf": 0.06, "Nd": 0.02, "Sn": 0.29}, "threshold_shift_V": -0.009, "largest_force_left_eV_per_angstrom": 0.083, "dopants": {"Nd": {"effective_coordination_number": 4.51, "oxygen_bond_angstrom": 2.353, "share_of_its_oxygens_on_Si": 0.3, "share_of_its_oxygens_on_Hf": 0.3}, "Sn": {"effective_coordination_number": 4.89, "oxygen_bond_angstrom": 2.024, "share_of_its_oxygens_on_Si": 0.36, "share_of_its_oxygens_on_Hf": 0.48}}, "Si_O_Si_bridges": 42, "oxygens_on_one_Si": 12, "O_O_bonds": 0}, "structure_from_the_learned_potentials": {"cell_angstrom": [10.5, 10.5, 29.0], "elements": "O O O O O Si Si O Si Si Si O Si Si O O O Si O Si Si O O Si Si Si O O O O O Si O O O O O O O O Si O O O Si O O O O O O O O Si O O O Si Si O Si Si Si O Si O Si O O O O O Hf O O O Hf O Hf O O O O O O O Hf O O O Hf Hf O O O O Hf O O O O O O Hf Hf O Hf O Hf O O Hf O O Hf Hf O O Hf O Hf O Hf O Hf O Hf O O Hf O Hf O O Hf O O O O O O O Hf Hf O O O Nd Sn O O Sn Sn O O O O O Sn Sn O O O O Sn Nd O", "tags": "10101100000011110010110100110001001100111010000101011100101101001011011021122222121211221221222121211111111222211122211221121112221212122121121111111111111111111111111", "positions_angstrom": [[8.708, 7.466, 10.749], [6.463, 9.793, 5.092], [7.842, 5.335, 12.076], [7.145, 3.904, 5.472], [6.64, 1.719, 12.598], [9.39, 0.895, 8.874], [5.062, 9.721, 5.93], [4.737, 3.018, 6.016], [2.286, 0.317, 6.009], [1.471, 7.931, 7.278], [6.609, 5.971, 8.365], [3.157, 4.156, 7.746], [1.605, 5.64, 11.727], [9.036, 5.927, 11.124], [1.388, 8.289, 8.897], [2.103, 4.519, 12.828], [5.326, 6.929, 7.99], [5.747, 4.28, 6.207], [2.19, 7.046, 12.256], [3.699, 2.698, 7.205], [1.322, 9.65, 9.816], [4.514, 1.373, 10.959], [3.79, 0.089, 5.373], [5.352, 2.388, 11.936], [8.681, 3.822, 6.04], [6.807, 9.943, 8.359], [10.377, 10.338, 9.588], [2.434, 9.236, 13.776], [4.597, 8.189, 5.82], [6.177, 4.528, 7.758], [0.676, 4.201, 8.384], [3.534, 1.506, 9.675], [8.748, 3.639, 7.66], [8.982, 10.395, 5.152], [10.491, 5.695, 11.813], [6.492, 5.934, 9.99], [1.889, 9.407, 6.721], [8.011, 6.479, 7.644], [9.679, 2.323, 9.626], [7.755, 0.709, 8.847], [2.148, 4.137, 9.062], [4.516, 2.015, 8.424], [4.266, 2.882, 13.056], [9.978, 0.842, 7.369], [9.97, 1.032, 5.753], [5.452, 10.163, 7.469], [8.366, 7.775, 5.33], [2.453, 2.739, 9.869], [2.732, 6.909, 7.026], [1.336, 9.316, 11.402], [0.962, 0.732, 5.145], [0.031, 8.119, 13.474], [2.617, 0.153, 9.522], [1.469, 8.436, 12.756], [9.45, 2.54, 5.393], [2.49, 1.681, 6.883], [5.857, 3.684, 11.084], [7.912, 9.303, 5.671], [7.544, 8.633, 11.011], [6.671, 8.972, 9.644], [9.066, 6.73, 6.384], [6.335, 5.19, 11.437], [4.341, 6.862, 6.681], [4.889, 5.607, 5.776], [8.108, 0.03, 15.817], [9.337, 5.275, 5.702], [9.699, 3.783, 8.921], [8.368, 9.981, 11.357], [0.046, 7.358, 6.714], [2.188, 5.281, 10.235], [9.112, 4.957, 9.832], [7.828, 9.237, 7.304], [9.668, 9.405, 22.368], [1.64, 5.632, 20.097], [4.504, 9.115, 16.059], [0.28, 0.655, 22.089], [6.999, 7.654, 23.459], [5.848, 2.405, 23.899], [4.408, 2.403, 22.379], [3.04, 9.396, 23.841], [1.104, 8.463, 16.243], [0.595, 5.905, 23.904], [0.86, 2.636, 16.129], [5.848, 5.908, 23.899], [3.763, 6.374, 14.897], [9.511, 2.419, 20.319], [7.0, 4.155, 23.464], [3.038, 5.899, 23.852], [4.049, 9.354, 19.839], [0.281, 4.153, 22.092], [9.665, 2.405, 22.371], [3.142, 7.438, 19.708], [3.002, 0.653, 21.894], [5.528, 4.153, 22.083], [3.039, 2.395, 23.857], [10.047, 1.583, 12.995], [9.666, 5.905, 22.367], [4.18, 2.361, 20.261], [0.596, 2.402, 23.908], [2.059, 2.478, 18.851], [6.773, 10.334, 16.672], [7.734, 2.685, 18.113], [9.604, 7.641, 18.335], [5.708, 2.258, 18.792], [0.44, 5.958, 18.511], [4.231, 7.332, 17.99], [2.663, 9.675, 15.728], [5.529, 7.651, 22.073], [4.411, 5.901, 22.378], [3.005, 7.641, 21.893], [8.287, 2.408, 23.836], [8.238, 7.555, 19.742], [6.912, 8.075, 18.263], [7.453, 5.641, 18.781], [1.748, 7.65, 23.478], [1.746, 4.15, 23.484], [8.256, 4.155, 21.88], [1.504, 7.763, 18.688], [0.331, 9.46, 18.177], [8.255, 0.659, 21.879], [6.996, 0.655, 23.462], [9.463, 5.893, 20.243], [2.803, 0.637, 19.592], [8.287, 9.405, 23.829], [3.017, 4.187, 19.695], [1.219, 10.079, 19.878], [8.275, 0.863, 19.796], [3.003, 4.142, 21.9], [0.597, 9.402, 23.906], [4.412, 9.401, 22.37], [9.909, 4.131, 18.269], [1.748, 0.651, 23.48], [4.246, 1.008, 17.915], [0.284, 7.655, 22.084], [8.346, 4.016, 19.741], [5.848, 9.405, 23.892], [8.288, 5.909, 23.831], [9.694, 6.091, 16.392], [8.258, 7.653, 21.877], [6.884, 2.628, 20.348], [4.241, 5.79, 20.252], [5.526, 0.655, 22.077], [2.769, 2.363, 16.894], [5.447, 9.428, 17.888], [5.979, 5.773, 16.111], [2.832, 1.124, 15.233], [9.67, 0.744, 18.269], [5.772, 7.803, 14.211], [4.068, 5.601, 16.83], [5.293, 5.707, 12.615], [6.412, 0.311, 19.189], [9.895, 7.851, 15.334], [3.918, 4.722, 13.782], [7.762, 10.071, 14.279], [2.283, 5.131, 17.756], [9.352, 9.565, 16.327], [3.494, 3.826, 15.585], [7.856, 7.519, 15.24], [7.656, 6.424, 16.939], [9.643, 2.444, 17.18], [9.0, 9.431, 20.152], [1.953, 0.106, 17.496], [6.546, 8.192, 12.178], [4.449, 3.802, 18.06], [8.312, 0.749, 12.81], [1.453, 2.247, 13.75], [8.663, 1.561, 15.673]]}, "structure_after_r2SCAN": {"cell_angstrom": [10.5, 10.5, 29.0], "elements": "O O O O O Si Si O Si Si Si O Si Si O O O Si O Si Si O O Si Si Si O O O O O Si O O O O O O O O Si O O O Si O O O O O O O O Si O O O Si Si O Si Si Si O Si O Si O O O O O Hf O O O Hf O Hf O O O O O O O Hf O O O Hf Hf O O O O Hf O O O O O O Hf Hf O Hf O Hf O O Hf O O Hf Hf O O Hf O Hf O Hf O Hf O Hf O O Hf O Hf O O Hf O O O O O O O Hf Hf O O O Nd Sn O O Sn Sn O O O O O Sn Sn O O O O Sn Nd O", "tags": "10101100000011110010110100110001001100111010000101011100101101001011011021122222121211221221222121211111111222211122211221121112221212122121121111111111111111111111111", "positions_angstrom": [[8.761, 7.483, 10.706], [6.463, 9.793, 5.092], [7.938, 5.334, 12.058], [7.145, 3.904, 5.472], [6.688, 1.639, 12.593], [9.398, 0.887, 8.877], [5.062, 9.721, 5.93], [4.737, 3.018, 6.016], [2.286, 0.317, 6.009], [1.471, 7.931, 7.278], [6.609, 5.971, 8.365], [3.157, 4.156, 7.746], [1.673, 5.638, 11.692], [9.11, 5.957, 11.096], [1.394, 8.274, 8.887], [2.156, 4.527, 12.823], [5.326, 6.929, 7.99], [5.747, 4.28, 6.207], [2.352, 7.019, 12.154], [3.699, 2.698, 7.205], [1.371, 9.654, 9.769], [4.578, 1.325, 10.905], [3.79, 0.089, 5.373], [5.439, 2.336, 11.869], [8.681, 3.822, 6.04], [6.807, 9.943, 8.359], [10.438, 10.36, 9.566], [2.734, 9.175, 13.626], [4.597, 8.189, 5.82], [6.177, 4.528, 7.758], [0.676, 4.201, 8.384], [3.558, 1.482, 9.656], [8.748, 3.639, 7.66], [8.982, 10.395, 5.152], [10.569, 5.747, 11.777], [6.542, 5.921, 9.979], [1.889, 9.407, 6.721], [8.011, 6.479, 7.644], [9.671, 2.321, 9.63], [7.76, 0.713, 8.828], [2.15, 4.104, 9.052], [4.516, 2.015, 8.424], [4.29, 2.892, 12.89], [9.978, 0.842, 7.369], [9.97, 1.032, 5.753], [5.452, 10.163, 7.469], [8.366, 7.775, 5.33], [2.463, 2.706, 9.862], [2.732, 6.909, 7.026], [1.467, 9.329, 11.342], [0.962, 0.732, 5.145], [0.259, 8.154, 13.379], [2.665, 0.135, 9.444], [1.689, 8.43, 12.658], [9.45, 2.54, 5.393], [2.49, 1.681, 6.883], [6.027, 3.619, 11.045], [7.912, 9.303, 5.671], [7.608, 8.661, 10.969], [6.687, 8.957, 9.624], [9.066, 6.73, 6.384], [6.45, 5.139, 11.397], [4.341, 6.862, 6.681], [4.889, 5.607, 5.776], [8.458, 0.084, 15.635], [9.337, 5.275, 5.702], [9.702, 3.775, 8.918], [8.434, 10.026, 11.232], [0.046, 7.358, 6.714], [2.235, 5.242, 10.214], [9.15, 4.966, 9.823], [7.828, 9.237, 7.304], [10.131, 9.419, 22.138], [2.063, 5.645, 19.896], [4.891, 9.121, 15.847], [0.744, 0.669, 21.859], [7.463, 7.669, 23.229], [6.311, 2.419, 23.668], [4.872, 2.417, 22.149], [3.503, 9.411, 23.611], [1.416, 8.481, 16.077], [1.059, 5.92, 23.674], [1.21, 2.66, 15.914], [6.312, 5.922, 23.668], [4.0, 6.369, 14.804], [9.937, 2.443, 20.088], [7.464, 4.17, 23.234], [3.502, 5.914, 23.622], [4.491, 9.364, 19.594], [0.745, 4.167, 21.862], [10.128, 2.419, 22.141], [3.547, 7.448, 19.495], [3.466, 0.668, 21.663], [5.992, 4.167, 21.852], [3.503, 2.41, 23.627], [10.212, 1.674, 12.756], [10.13, 5.919, 22.137], [4.614, 2.37, 20.04], [1.06, 2.416, 23.678], [2.482, 2.467, 18.638], [7.133, 10.46, 16.515], [8.134, 2.718, 17.89], [9.997, 7.636, 18.086], [6.125, 2.262, 18.572], [0.858, 5.963, 18.313], [4.611, 7.316, 17.774], [3.012, 9.638, 15.547], [5.993, 7.665, 21.843], [4.874, 5.915, 22.148], [3.469, 7.655, 21.663], [8.75, 2.423, 23.606], [8.656, 7.568, 19.51], [7.3, 8.1, 18.062], [7.845, 5.66, 18.59], [2.212, 7.664, 23.248], [2.21, 4.164, 23.254], [8.719, 4.169, 21.649], [1.906, 7.755, 18.475], [0.711, 9.461, 18.018], [8.719, 0.673, 21.649], [7.46, 0.67, 23.232], [9.894, 5.914, 20.013], [3.217, 0.626, 19.385], [8.75, 9.42, 23.599], [3.439, 4.187, 19.491], [1.666, 10.031, 19.709], [8.695, 0.88, 19.581], [3.467, 4.157, 21.67], [1.06, 9.417, 23.675], [4.876, 9.416, 22.14], [10.308, 4.15, 18.05], [2.212, 0.665, 23.25], [4.654, 1.018, 17.684], [0.747, 7.67, 21.854], [8.768, 4.035, 19.532], [6.312, 9.419, 23.662], [8.751, 5.923, 23.601], [9.975, 6.072, 16.149], [8.721, 7.667, 21.646], [7.313, 2.639, 20.126], [4.664, 5.801, 20.023], [5.99, 0.669, 21.847], [3.128, 2.308, 16.676], [5.843, 9.467, 17.688], [6.323, 5.743, 15.899], [3.082, 1.078, 15.013], [10.109, 0.794, 18.066], [6.005, 7.704, 14.161], [4.447, 5.572, 16.676], [5.408, 5.684, 12.543], [6.825, 0.327, 19.008], [10.165, 7.886, 15.227], [4.031, 4.728, 13.664], [8.108, 10.097, 14.122], [2.658, 5.105, 17.557], [9.682, 9.62, 16.177], [3.869, 3.795, 15.448], [8.112, 7.606, 15.137], [7.98, 6.409, 16.748], [10.007, 2.477, 16.97], [9.469, 9.442, 19.884], [2.363, 0.079, 17.332], [6.639, 8.229, 12.145], [4.884, 3.842, 17.883], [8.482, 0.825, 12.655], [1.631, 2.257, 13.617], [9.032, 1.61, 15.466]]}, "notes_on_the_results": {"known_limit": "Where our DFT code holds a lanthanide's 4f shell in the core, it uses pslibrary's PAW files with an added f projector. That projector was set by agreement with VASP, so a repeat in VASP isn't wholly independent. "}, "run_times": ["melt and quench of 2 cells with the learned potential PET-MAD, 64 runs (167 atoms): 2,183 to 5,127 s each on 4 vCPUs (AMD EPYC, Intel Xeon).", "r²SCAN relaxation in our DFT code, 128 runs (167 atoms): 126 to 1,354 s each on 16 vCPUs (AMD EPYC, Intel Xeon).", "HSE06 single point in our DFT code, 3 runs (167 atoms): 932 to 1,155 s each on 16 vCPUs (Intel Xeon)."]}